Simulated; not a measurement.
{"formula": "LaPd4Cu2Al", "space_group": "R-3m", "property": "plasma frequency and Fermi velocity", "method": {"name": "r²SCAN", "program": "The DFT code and BoltzTraP2 26.3.1", "known_error": "In our tests on 28 metals, its plasma frequencies missed the measured ones by 13% in the median and were mostly too high, most of all in the magnets Fe and FeSn, at 1.7 and 2.6 times the measured."}, "notes": ["BoltzTraP2 interpolated the bands from 1248 irreducible k-points. The sums over the Fermi surface are at 300 K, without spin–orbit coupling. The plasma frequency is Drude's, unscreened. All electrons are taken to have one mean free path λ, which isn't calculated. Correlations that make electrons heavier are left out."], "values": {"plasma_frequency_eV": 4.68, "rms_fermi_velocity_1e5_m_per_s": 5.8, "resistivity_times_mean_free_path_1e-16_ohm_m2": 14.2, "lowest_plasma_frequency_eV": 4.65, "highest_plasma_frequency_eV": 4.74, "resistivity_times_mean_free_path_along_best_axis_1e-16_ohm_m2": 13.9, "resistivity_times_mean_free_path_along_worst_axis_1e-16_ohm_m2": 14.9}, "structure": {"cell": {"a": 4.276, "c": 25.184}, "sites": [["La", "3a", 0, 0, 0], ["Pd", "6c", 0, 0, 0.1325], ["Pd", "6c", 0, 0, 0.4025], ["Cu", "6c", 0, 0, 0.239], ["Al", "3b", 0, 0, 0.5]], "relaxed_in": "r²SCAN", "starting_structure": "a calculated one from the Alexandria database"}, "ground_state": {"method": "r²SCAN", "program": "dft", "energy_above_hull_meV_per_atom": 104, "magnetic_order": "none"}, "notes_on_the_results": {"notes": ["The plasma frequency is 4.65 eV in the ab plane and 4.74 along c, with a root mean square of 4.68. On their own k-mesh, these sums have 0.41 states per eV and atom at the Fermi level.", "The resistivity times λ is 13.9 × 10⁻¹⁶ Ω m² in the ab plane and 14.9 along c, with a harmonic mean of 14.2."]}, "run_times": {"this_property": ["r²SCAN single point with band energies (8 atoms, 392 k-points, bands at 66 k-points): 18 s on 4 vCPUs (Intel Xeon).", "r²SCAN single point with band energies, 7 runs (8 atoms, 392 k-points): from 10 s (bands at 438 k-points) to 30 s (bands at 320 k-points) on 16 vCPUs, summing to 97 s.", "BoltzTraP2, band interpolation and Boltzmann transport, 4 runs (8 atoms, 4 bands): from 9 s (169 irreducible k-points) to 17 s (1,248 irreducible k-points) on 4 vCPUs (AMD EPYC), summing to 45 s.", "Together these used 30 vCPU-minutes."]}}